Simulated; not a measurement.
{"formula": "MgHgSn2As4", "space_group": "I-4", "property": "self-trapping of a carrier as a small polaron", "of": {"carrier": "hole"}, "method": {"name": "r²SCAN+rVV10 supercell at one k-point, searched from several distortions in PBEsol, with the carrier's self-interaction avoided by taking its energy from an orbital of the distorted, neutral cell and its forces from a run with a twentieth of it", "program": "VASP 6.6.1, with our DFT code for the permittivities", "known_error": "In 34 cases in oxides and halides, of which only three were free holes, it agreed with measurement on whether a carrier traps itself."}, "notes": ["A starting distortion around a single atom was calculated for As, and for no other element.", "Only a few of the crystal's bonds and sites were distorted, so a trap elsewhere isn't ruled out.", "The values leave out spin–orbit coupling.", "The remaining notes are on the crystal's structure and ground state.", "The ground state's two gaps alone don't show whether spin–orbit coupling has inverted the bands."], "caution": "The crystal's structure or ground state is in some doubt; see the notes after the results.", "values": {"trapping_energy_eV": 0.0}, "structure": {"cell": {"a": 6.095, "c": 11.921}, "sites": [["Mg", "2a", 0, 0, 0], ["Hg", "2c", 0, 0.5, 0.25], ["Sn", "2b", 0, 0, 0.5], ["Sn", "2d", 0, 0.5, 0.75], ["As", "8g", 0.2467, 0.2518, 0.8766]], "relaxed_in": "r²SCAN+rVV10", "starting_structure": "a calculated one from the Open Quantum Materials Database"}, "ground_state": {"method": "r²SCAN+rVV10", "program": "our DFT code", "energy_above_hull_meV_per_atom": 13, "magnetic_order": "none"}, "notes_on_the_results": {"notes": ["The supercell has 48 atoms, and its images lie 11.3 Å apart. In that cell, at one mean-value k-point, away from Γ, VASP relaxed one starting distortion with PBEsol, in which it never bound the hole, and then that one with r²SCAN+rVV10. In r²SCAN+rVV10, at that k-point, the undistorted cell's highest filled orbital is 74% on As, 13% on Hg and 13% on Sn, counting only what lies within spheres about the atoms.", "No self-trapped hole was found. From the likeliest starting structure it spread too far to count as localised in both functionals, even when the forces that it exerts on the atoms were artificially increased. So the trapping energy is given as 0. A large polaron, wider than the cell, isn't ruled out.", "The remaining notes are on the crystal's structure and ground state.", "In r²SCAN+rVV10, a gap as narrow as this crystal's is often half the real one, or less."]}, "run_times": {"this_property": ["Our DFT code, r²SCAN single point, 2 runs (8 atoms): 10 s (4×4×4 k-mesh) and 21 s (200 k-points) on 4 vCPUs (Intel Xeon Platinum 8259CL).", "Our DFT code, r²SCAN single point with band energies, 3 runs (8 atoms, 5×5×5 k-mesh): from 15 s (bands at 3 k-points) to 30 s (bands at 97 k-points) on 4 vCPUs (Intel Xeon), summing to 62 s.", "Our DFT code, r²SCAN DFPT permittivity and Born charges with their ground state (8 atoms, 4×4×4 k-mesh): 3.4 min on 16 vCPUs (AMD EPYC).", "Our DFT code, r²SCAN DFPT Γ-point phonons with their ground state (8 atoms, 4×4×4 k-mesh): 11 min on 16 vCPUs (AMD EPYC)."]}}